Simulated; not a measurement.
{"formula": "ZrAl2B6", "space_group": "P6/mmm", "property": "orbital make-up of the electronic states", "method": {"name": "r²SCAN, with Löwdin's projections of the states", "program": "our DFT code", "known_error": "In our tests on 61 crystals, our DFT code and VASP agreed within 0.05 eV on a centre and 1 point on a share nine times in ten, but another choice of orbitals often changes a share by 10 to 60% of itself, and typically moves a centre by 0.1 eV, or by 0.3 for an early metal's d and 0.7 for a metal's p."}, "notes": ["Our DFT code projects the states on free atoms' orbitals, made orthogonal by Löwdin's method, and our own script averages over energy, so counts and shares are approximate.", "A shell's centre is the mean energy of the middle 80% of its filled states, over all its element's atoms, and its marks are the means around their 10% and 90% points. Its count includes its share of the bonds, so a formally empty shell has one too.", "Energies are from the Fermi level, and states are counted down to −17 eV. A shell may have gaps between its marks, so its centre is a mean and needn't be a level. Weight in a distant band can pull a mark far out, and the centre too.", "Densities of states are of both spins, and are converged to about 5%, except beside narrow peaks and in dips. Those at the Fermi level are averaged over about 0.1 eV, so beside a steep edge they take in its tail.", "The rest of the states lies in shells that aren't named, such as most elements' outer s, or in no orbital, as between the atoms. Most metals' empty p shells aren't projected on, so their neighbours' counts and shares take in part of that weight."], "values": {"filled_shells": {"Zr 4d": {"electrons_per_atom": 3.2, "centre_eV": -4.28, "lower_mark_eV": -9.9, "upper_mark_eV": -0.7}, "Al 3p": {"electrons_per_atom": 1.4, "centre_eV": -7.72, "lower_mark_eV": -13.5, "upper_mark_eV": -2.6}, "B 2p": {"electrons_per_atom": 2.6, "centre_eV": -5.57, "lower_mark_eV": -10.6, "upper_mark_eV": -2.0}}, "states_at_the_fermi_level_per_eV_per_atom": 0.16, "mean_states_per_eV_per_atom_in_ranges_from_the_fermi_level": {"−1.5 to 0 eV": 0.17, "−0.3 to 0 eV": 0.18, "0 to 0.3 eV": 0.14, "0 to 1.5 eV": 0.17}, "shares_at_the_fermi_level_percent": {"B 2p": 42, "Zr 4d": 34, "Al 3p": 7, "the rest": 17}, "states_at_the_fermi_level_per_eV_per_atom_of_its_element": {"Zr 4d": 0.48, "Al 3p": 0.048, "B 2p": 0.1}}, "structure": {"cell": {"a": 5.283, "c": 3.412}, "sites": [["Zr", "1a", 0, 0, 0], ["Al", "2c", "1/3", "2/3", 0], ["B", "6k", 0.3377, 0, 0.5]], "relaxed_in": "r²SCAN", "starting_structure": "a calculated one from the Alexandria database"}, "ground_state": {"method": "r²SCAN", "program": "our DFT code", "energy_above_hull_meV_per_atom": 95, "magnetic_order": "none"}, "notes_on_the_results": {"notes": ["Within 1.5 eV of the Fermi level the density of states, per eV and atom and averaged over about 0.1 eV, is highest (0.27) at the upper end of that range. Within 1.5 eV of the Fermi level it is lowest (0.078) at −0.55 eV."]}, "run_times": {"this_property": ["Our DFT code, r²SCAN single point with density of states (9 atoms, 640 k-points, 3,724-point k-mesh for the density of states): 27 s on 4 vCPUs (Intel Xeon)."]}}